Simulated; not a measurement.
{"formula": "WMnNi2", "space_group": "I4/mmm", "property": "magnetic moments under pressure", "method": {"name": "r²SCAN, from cells of slightly less and more volume with the shape and atoms relaxed, at 0 K", "program": "dft", "known_error": "In our tests of r²SCAN on three strongly magnetic metals, the net moment's fall with pressure was within 12% of the measured one in two of them, but three times too small in YFe₂, and in 29 crystals whose d ln m/d ln V was 1 or more, another meta-GGA found no magnetic order in half, and typically differed by a factor of two in the rest."}, "notes": ["The values leave out spin–orbit coupling.", "The remaining notes are on the crystal's structure and ground state.", "r²SCAN can give a metal moments that are too large, or that the real one lacks, and can choose the wrong order."], "structure": {"cell": {"a": 3.604, "c": 7.463}, "sites": [["W", "2a", 0, 0, 0], ["Mn", "2b", 0, 0, 0.5], ["Ni", "4d", 0, 0.5, 0.25]], "relaxed_in": "r²SCAN", "starting_structure": "a calculated one from the Alexandria database"}, "values": {"log_moment_slope_with_log_volume": 1.22, "hydrostatic_bulk_modulus_GPa": 217}, "ground_state": {"method": "r²SCAN", "program": "dft", "energy_above_hull_meV_per_atom": 180, "magnetic_order": "ferrimagnetic"}, "notes_on_the_results": {"notes": ["With 2% less and more volume (steps of 0.02 in ln V), and the shape and atoms relaxed, in the same magnetic order, the pressure changes by +4.58 and −4.11 GPa, which is a bulk modulus of 217 GPa. Each 1% of volume changes a by 0.38% and c by 0.24%.", "The integral of the spin density's size, which is 0.99 μB per atom, changes by −2.48% when squeezed and by +2.41% when stretched, so d ln m/d ln V is 1.22. The net moment changes by −0.014 and +0.015 μB per formula unit."]}, "run_times": {"this_property": ["r²SCAN relaxation in a fixed cell, 7 runs (4 atoms, 4,500 k-points, spin-polarised, 1 step): 11 to 23 s each on 16 vCPUs (Intel Xeon), summing to 1.9 min."]}}